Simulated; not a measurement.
{"formula": "BaPtCuAl", "space_group": "R3m", "property": "Bader charges", "method": {"name": "r²SCAN, with Bader's analysis of the density", "program": "our DFT code", "known_error": "In our tests on over 100 crystals, our DFT code's and VASP's mean charges of an element differed by 0.01 e in the median, and by about 0.3 e at most, in perchlorates, where our DFT code's match a calculation with all the electrons."}, "notes": ["A Bader charge is not an oxidation state: in a salt it's usually smaller, and in an alloy it also counts how the atoms share the space.", "Our own script averages the atoms' charges, and gives any maximum of the density on a bond between two like atoms of a non-metal or metalloid to those atoms.", "Electrons between the atoms, as in an electride, count as an atom's unless the density has a maximum there.", "The values leave out spin–orbit coupling."], "values": {"mean_charges_e": {"Ba": 1.25, "Pt": -2.31, "Cu": -0.54, "Al": 1.59}, "mean_basin_volumes_Å3": {"Ba": 29.4, "Pt": 32.9, "Cu": 20.2, "Al": 11.4}}, "structure": {"cell": {"a": 4.364, "c": 17.084}, "sites": [["Ba", "3a", 0, 0, 0], ["Pt", "3a", 0, 0, 0.1918], ["Cu", "3a", 0, 0, 0.8133], ["Al", "3a", 0, 0, 0.5084]], "relaxed_in": "r²SCAN", "starting_structure": "a calculated one from the Alexandria database"}, "ground_state": {"method": "r²SCAN", "program": "our DFT code", "energy_above_hull_meV_per_atom": 26, "magnetic_order": "none"}, "run_times": {"this_property": ["Our DFT code, r²SCAN single point with Bader charges (4 atoms, 2,560 k-points): 37 s on 4 vCPUs (AMD EPYC)."]}}